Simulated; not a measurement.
{"formula": "CaBi2O6", "space_group": "P-31m", "property": "Seebeck coefficient against doping and temperature", "of": {"carriers": "electrons"}, "method": {"name": "Boltzmann equation at a constant relaxation time, on HSE06's bands with spin–orbit coupling, as our own script fitted them to its levels and r²SCAN's", "program": "The DFT code and BoltzTraP2 26.3.1"}, "notes": ["BoltzTraP2 interpolated the bands from 131 k-points that symmetry leaves distinct, and misses further points near the edges by about 4 meV.", "Each mass is that of one parabolic band with as many electrons and the same conductivity or Seebeck coefficient.", "The values without an axis are for grains of all orientations side by side.", "While one sign of carrier conducts, the coefficient depends on how the relaxation time changes with energy, and not on its length. The second set of values has scattering in proportion to the density of states, which in doped crystals missed measurements by more, nearly always falling short, and sometimes had the wrong sign.", "The highest power factor is sought among the dopings of 10¹⁷ to 10²¹ per cm³ that give the coefficient the carriers' own sign, and leave the Fermi level within 0.5 eV of the gap.", "Doping only moves the Fermi level in the static crystal's bands, which is crude at 10²¹ per cm³. Phonon drag and polarons are left out, and whether the crystal can be so doped or so heated isn't calculated.", "The remaining notes are on the crystal's structure and ground state.", "The gap in r²SCAN is typically 20 to 30% too narrow, by our tests."], "caution": "Some of these results are doubtful; see the notes after them.", "structure": {"cell": {"a": 5.534, "c": 5}, "sites": [["Ca", "1a", 0, 0, 0], ["Bi", "2d", "1/3", "2/3", 0.5], ["O", "6k", 0.36, 0, 0.2713]], "relaxed_in": "r²SCAN", "starting_structure": "a calculated one from the Open Quantum Materials Database"}, "values": {"net_doping_per_cm3": [1e+18, 1e+19, 1e+20, 1e+21], "seebeck_coefficient_microvolt_per_K": {"300 K": [-370, -183, -55, null], "600 K": [-462, -268, -104, null], "900 K": [-517, -321, -144, null]}, "seebeck_coefficient_with_scattering_by_density_of_states_microvolt_per_K": {"300 K": [-318, -139, -31, null], "600 K": [-408, -217, -64, null], "900 K": [-461, -266, -94, null]}, "seebeck_coefficient_by_axis_microvolt_per_K": {"a": {"300 K": [-370, -183, -56, null], "600 K": [-463, -269, -105, null], "900 K": [-518, -322, -145, null]}, "c": {"300 K": [-368, -182, -54, null], "600 K": [-460, -266, -102, null], "900 K": [-514, -318, -140, null]}}, "conductivity_over_relaxation_time_1e18_per_ohm_m_s": {"300 K": [0.072, 0.7, 6.4, null], "600 K": [0.068, 0.67, 6.2, null], "900 K": [0.064, 0.63, 5.9, null]}, "conductivity_over_relaxation_time_by_axis_1e18_per_ohm_m_s": {"a": {"300 K": [0.078, 0.77, 7.0, null], "600 K": [0.074, 0.73, 6.8, null], "900 K": [0.07, 0.7, 6.5, null]}, "c": {"300 K": [0.059, 0.58, 5.1, null], "600 K": [0.055, 0.54, 4.9, null], "900 K": [0.051, 0.51, 4.7, null]}}, "fermi_level_above_the_conduction_band_bottom_eV": {"300 K": [-0.05, 0.03, 0.19, null], "600 K": [-0.15, -0.02, 0.17, null], "900 K": [-0.27, -0.09, 0.15, null]}, "conductivity_mass_in_electron_masses": {"300 K": [0.39, 0.4, 0.44, null], "600 K": [0.42, 0.42, 0.46, null], "900 K": [0.44, 0.44, 0.48, null]}, "seebeck_mass_in_electron_masses": {"300 K": [0.38, 0.38, 0.4, null], "600 K": [0.39, 0.39, 0.41, null], "900 K": [0.4, 0.4, 0.41, null]}, "highest_power_factor_over_relaxation_time_1e10_W_per_m_K2_s": {"300 K": 2.5, "600 K": 6.9, "900 K": 12}, "doping_at_that_power_factor_per_cm3": {"300 K": 2e+19, "600 K": 6e+19, "900 K": 1e+20}, "seebeck_coefficient_at_that_power_factor_microvolt_per_K": {"300 K": -130, "600 K": -136, "900 K": -139}, "gap_of_these_bands_eV": 2.67}, "ground_state": {"method": "r²SCAN", "program": "dft", "energy_above_hull_meV_per_atom": 28, "magnetic_order": "none"}, "notes_on_the_results": {"notes": ["The bands are r²SCAN's, corrected by a fit to HSE06's own levels at 55 k-points. Near the edges the fit misses a point that is left out of it by about 18 meV, on average.", "The bands have a gap of 2.67 eV, against a gap of 1.65 eV in r²SCAN with spin–orbit coupling.", "Within 0.3 eV of their bottom, the conduction bands have minima at Γ (one valley). Near the valence band's top the fit misses one of HSE06's own levels by 83 meV.", "A null Seebeck coefficient at one doping is where the Fermi level would lie over 0.5 eV beyond the gap, which wasn't calculated.", "The remaining notes are on the crystal's structure and ground state.", "Learned potentials relaxed some other structures of this formula and put them higher, and DFT didn't calculate them, so one may still be lower."], "on_the_method": {"known_error": "In our only tests with gaps over 1 eV in r²SCAN, on three oxides and TiCoSb, whose gaps reach 2.2 eV, it fell short of all 14 measured coefficients, typically by a third."}}, "run_times": {"this_property": ["r²SCAN+SOC single point with band energies, 3 runs (9 atoms, 80 k-points): from 9 s (bands at 35 k-points) to 16 s (bands at 78 k-points) on 16 vCPUs (AMD EPYC), summing to 38 s.", "r²SCAN+SOC single point with band energies, 3 runs (9 atoms, 80 k-points): from 11 s (bands at 6 k-points) to 15 s (bands at 13 k-points) on 4 vCPUs (AMD EPYC), summing to 40 s.", "Gaussian-process model of a hybrid's correction to the bands, 4 runs: 1 to 2 s each on 4 vCPUs (AMD EPYC), summing to 6 s.", "HSE06+SOC single point with band energies, 3 runs (9 atoms, 4×4×4 k-mesh, light settings): from 70 s to 79 s (both of those: bands at 12 k-points) on 16 vCPUs (AMD EPYC), summing to 3.8 min.", "BoltzTraP2, band interpolation and Boltzmann transport (9 atoms, 10 bands, 131 irreducible k-points): 6 s on 4 vCPUs (AMD EPYC).", "BoltzTraP2, band interpolation and search for valleys (9 atoms, 10 bands, 131 irreducible k-points): 3 s on 4 vCPUs (AMD EPYC).", "Together these used 74 vCPU-minutes."]}}